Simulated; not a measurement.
{"material": "amorphous SiO₂/largely crystalline HfO₂ with an oxide layer of 75% Na and 25% Ti", "family": "dipole layers between amorphous silica and largely crystalline hafnia", "design": {"dopant": "Ti", "codopant": "Na", "share": 75}, "added_cations_1e14_per_cm2": {"Na": 5.44, "Ti": 1.81}, "method": "Learned potentials made this structure. NEP89 quenched the two films, and PET-MAD relaxed them, and then, with every mass set to 25 u, melted the middle of the stack at 5000 K, held it at 3200 K for 4.5 ps, cooled it to 1400 K in 9 ps and then to 100 K, and relaxed it. r²SCAN at 500 eV (PAW, Γ point, dipole correction) then relaxed it for up to 12 steps, towards 0.12 eV/Å. Atoms tagged 0 stayed where the potentials put them, and those tagged 2 moved as one body. The undoped stacks' and crystalline oxides' values were calculated beforehand in the DFT code, with the same PAW files. A threshold shift is the vacuum step of a blank, which is the same stack with a layer of HfO₂, less this stack's.", "check_against_measurements": "This method missed its check: for six elements, differences between mean shifts were 0.32 V off, where 0.25 was allowed and predicting no change gives 0.44. That supports a large change's direction, and not its size. The other quantities are unchecked. No measured shift was compared for Na. Measured with Ti alone, in other stacks: about +0.25 V for 1 nm of its oxide (Maeng et al., Applied Physics Letters 96, 082905, 2010).", "limits": "There is no silicon channel, gate metal or fixed charge, and the layer was put at the interface by hand. The potentials have no explicit long-range electrostatics. PET-MAD's energies favour large dipoles more than r²SCAN's do, so it probably exaggerates differences between layers. The slab's free faces can set its gap. The melt's height is fixed by an assumed volume for each oxide, which the added thickness mostly repeats.", "note": "This is one small glass. Its step scatters from glass to glass by 0.6 to 1.2 V, depending on the layer, so only the mean of many is a prediction. A state's shares are as the DFT code divides it among the atoms, and another division would give other shares.", "zero_of_the_shifts": "The blank only adds HfO₂ to HfO₂, which should shift nothing, yet its vacuum step lies 0.26 ± 0.05 V from that of the stack with no layer, for an unknown cause. So the zero of these shifts is unsure by about that much, and those from the blank were mostly more negative than the measured ones.", "threshold_shift_of_all_cells_V": {"mean": -1.309, "standard_error": 0.075, "cells": 128, "mean_from_the_stack_with_no_layer": -1.045}, "r2SCAN": {"vacuum_step_hafnia_less_silica_eV": 0.745, "slab_gap_eV": 2.848, "highest_filled_state_shares": {"O": 0.96, "Si": 0.0, "Hf": 0.04, "Na": 0.0, "Ti": 0.0}, "lowest_empty_state_shares": {"O": 0.21, "Si": 0.01, "Hf": 0.02, "Na": 0.0, "Ti": 0.76}, "threshold_shift_V": -2.021, "largest_force_left_eV_per_angstrom": 0.104, "dopants": {"Na": {"effective_coordination_number": 4.44, "oxygen_bond_angstrom": 2.408, "share_of_its_oxygens_on_Si": 0.79, "share_of_its_oxygens_on_Hf": 0.32}, "Ti": {"effective_coordination_number": 4.32, "oxygen_bond_angstrom": 1.855, "share_of_its_oxygens_on_Si": 0.5, "share_of_its_oxygens_on_Hf": 0.38}}, "Si_O_Si_bridges": 43, "oxygens_on_one_Si": 11, "O_O_bonds": 0}, "structure_from_the_learned_potentials": {"cell_angstrom": [10.5, 10.5, 28.0], "elements": "O O O O O O Si O Si Si Si O O O O O Si Si Si O O O O O O Si Si Si O O O Si O O O O Si O O O O Si O O O O Si Si O O Si Si O O Si O O O O O Si Si Si Si O O O Si O O O Si O O Hf O O Hf Hf Hf O O O Hf O O O O Hf O O O Hf O O Hf O O O O Hf O Hf O O Hf O O O O O O Hf Hf Hf O Hf Hf O O O Hf Hf O Hf O O O Hf O Hf O O O O O O O O Hf Hf O O Hf Na O O Ti O Na O Ti Na Na Na O Na O O", "tags": "010001100100101110101101100111011110100001101111011100001100000110101010222211121121122122122121222111221222211122111111122211121211212121222211111111111111111", "positions_angstrom": [[2.609, 7.785, 8.043], [6.267, 6.349, 11.115], [5.663, 5.964, 8.26], [4.306, 8.141, 6.095], [8.296, 1.01, 5.932], [8.136, 8.368, 11.562], [8.848, 4.24, 11.287], [8.242, 5.737, 7.255], [5.286, 4.387, 8.194], [8.998, 10.373, 15.199], [10.488, 8.053, 6.209], [6.395, 3.799, 7.184], [7.225, 0.336, 11.874], [2.153, 3.563, 5.475], [5.216, 3.822, 9.697], [1.254, 9.796, 9.232], [2.624, 4.541, 11.329], [8.825, 5.439, 5.769], [1.261, 8.203, 8.866], [3.838, 4.085, 7.532], [5.148, 0.652, 10.262], [1.654, 5.621, 12.105], [0.274, 1.742, 5.765], [7.345, 4.098, 10.69], [9.581, 0.003, 10.534], [6.728, 1.001, 6.262], [0.624, 3.317, 6.009], [4.28, 8.301, 13.092], [7.985, 7.02, 9.368], [9.198, 3.332, 12.51], [6.477, 1.127, 7.89], [5.963, 0.077, 8.983], [2.698, 3.068, 11.989], [7.231, 9.758, 9.552], [4.066, 5.257, 11.221], [6.797, 8.0, 7.279], [0.643, 3.514, 9.206], [1.538, 8.068, 5.691], [9.853, 0.628, 7.959], [2.889, 5.972, 6.02], [6.051, 10.086, 5.838], [1.568, 7.22, 11.819], [0.884, 1.895, 9.564], [4.785, 4.361, 5.115], [5.222, 9.12, 11.984], [1.978, 4.23, 9.822], [5.594, 0.18, 11.798], [0.124, 0.469, 9.356], [9.567, 6.902, 5.471], [9.835, 4.046, 9.95], [8.134, 9.868, 10.916], [7.8, 6.867, 10.955], [9.976, 4.324, 5.439], [4.895, 9.647, 8.159], [7.15, 6.618, 8.072], [6.222, 2.207, 5.278], [4.906, 1.212, 12.788], [0.485, 8.066, 12.636], [7.487, 4.775, 5.006], [0.604, 3.731, 7.563], [3.409, 4.463, 5.998], [5.507, 8.925, 6.841], [6.265, 3.812, 5.564], [5.797, 4.683, 11.151], [1.284, 7.347, 10.212], [0.049, 7.833, 7.861], [10.064, 0.997, 15.79], [2.859, 7.511, 6.459], [8.89, 5.903, 11.663], [9.984, 9.557, 5.86], [5.859, 4.219, 12.724], [9.77, 0.587, 6.352], [8.833, 3.688, 20.98], [1.84, 8.938, 20.987], [7.084, 10.352, 21.466], [3.584, 1.292, 22.994], [0.189, 10.324, 19.408], [5.081, 5.142, 14.392], [2.962, 3.262, 16.071], [5.335, 2.439, 22.568], [9.047, 8.839, 15.652], [0.149, 7.973, 18.523], [3.589, 8.984, 22.945], [0.062, 1.047, 17.734], [3.767, 2.743, 17.743], [1.837, 6.217, 21.178], [7.086, 6.543, 22.99], [9.018, 5.616, 16.872], [7.085, 5.102, 21.464], [1.836, 3.689, 20.983], [1.86, 0.697, 12.82], [5.339, 3.686, 20.981], [3.585, 10.351, 21.469], [3.018, 1.342, 15.178], [8.835, 8.936, 20.984], [7.105, 5.992, 17.43], [0.087, 6.543, 22.992], [5.334, 0.965, 21.18], [7.086, 1.294, 22.99], [3.872, 4.944, 19.266], [1.918, 9.03, 18.87], [5.071, 9.922, 17.075], [8.835, 2.44, 22.565], [3.587, 3.734, 22.939], [10.344, 2.87, 18.371], [1.838, 7.688, 22.57], [1.836, 0.966, 21.179], [0.085, 1.294, 22.992], [3.588, 6.541, 22.99], [6.8, 10.062, 19.244], [6.72, 4.821, 18.97], [3.668, 10.103, 19.38], [0.086, 10.353, 21.468], [3.586, 5.102, 21.464], [8.973, 8.896, 18.901], [8.766, 0.085, 17.795], [5.217, 3.436, 18.935], [0.028, 4.443, 17.238], [6.47, 2.279, 17.879], [4.924, 6.948, 13.626], [3.997, 9.301, 14.282], [5.336, 7.689, 22.566], [1.836, 2.439, 22.568], [0.085, 8.984, 22.943], [3.367, 6.275, 17.836], [2.667, 8.19, 17.037], [3.425, 7.614, 19.356], [8.836, 0.963, 21.177], [3.183, 9.887, 16.022], [5.334, 8.937, 20.981], [5.154, 8.73, 18.864], [3.744, 5.17, 16.054], [5.336, 6.214, 21.175], [1.474, 5.576, 17.736], [7.083, 8.985, 22.94], [7.541, 7.659, 18.456], [7.086, 3.736, 22.942], [6.538, 5.221, 15.628], [0.083, 3.736, 22.939], [0.086, 5.104, 21.465], [8.836, 7.689, 22.569], [8.837, 6.216, 21.178], [1.008, 3.538, 15.773], [6.8, 0.503, 17.317], [8.89, 7.597, 13.741], [3.869, 3.432, 14.251], [9.547, 10.386, 13.595], [3.274, 1.839, 13.346], [7.511, 0.562, 15.378], [4.349, 7.311, 10.102], [5.268, 7.049, 17.565], [0.787, 9.804, 13.405], [3.397, 2.165, 9.868], [0.374, 7.655, 16.313], [0.034, 2.422, 13.963], [3.009, 7.945, 12.09], [7.302, 2.354, 13.374], [1.835, 0.125, 17.44], [1.424, 9.382, 14.94]]}, "structure_after_r2SCAN": {"cell_angstrom": [10.5, 10.5, 28.0], "elements": "O O O O O O Si O Si Si Si O O O O O Si Si Si O O O O O O Si Si Si O O O Si O O O O Si O O O O Si O O O O Si Si O O Si Si O O Si O O O O O Si Si Si Si O O O Si O O O Si O O Hf O O Hf Hf Hf O O O Hf O O O O Hf O O O Hf O O Hf O O O O Hf O Hf O O Hf O O O O O O Hf Hf Hf O Hf Hf O O O Hf Hf O Hf O O O Hf O Hf O O O O O O O O Hf Hf O O Hf Na O O Ti O Na O Ti Na Na Na O Na O O", "tags": "010001100100101110101101100111011110100001101111011100001100000110101010222211121121122122122121222111221222211122111111122211121211212121222211111111111111111", "positions_angstrom": [[2.609, 7.785, 8.043], [6.226, 6.419, 11.082], [5.663, 5.964, 8.26], [4.306, 8.141, 6.095], [8.296, 1.01, 5.932], [8.107, 8.402, 11.565], [8.787, 4.28, 11.243], [8.242, 5.737, 7.255], [5.286, 4.387, 8.194], [8.866, 10.497, 15.09], [10.488, 8.053, 6.209], [6.395, 3.799, 7.184], [7.185, 0.386, 11.86], [2.153, 3.563, 5.475], [5.171, 3.833, 9.694], [1.252, 9.818, 9.21], [2.58, 4.602, 11.318], [8.825, 5.439, 5.769], [1.258, 8.22, 8.863], [3.838, 4.085, 7.532], [5.126, 0.695, 10.238], [1.62, 5.679, 12.108], [0.274, 1.742, 5.765], [7.299, 4.197, 10.6], [9.567, 0.016, 10.53], [6.728, 1.001, 6.262], [0.624, 3.317, 6.009], [4.193, 8.409, 13.085], [7.985, 7.04, 9.359], [9.093, 3.338, 12.447], [6.477, 1.127, 7.89], [5.953, 0.087, 8.988], [2.628, 3.136, 11.98], [7.225, 9.784, 9.558], [4.023, 5.313, 11.179], [6.797, 8.0, 7.279], [0.614, 3.54, 9.212], [1.538, 8.068, 5.691], [9.853, 0.628, 7.959], [2.889, 5.972, 6.02], [6.051, 10.086, 5.838], [1.506, 7.276, 11.824], [0.852, 1.921, 9.574], [4.785, 4.361, 5.115], [5.146, 9.2, 11.969], [1.935, 4.283, 9.811], [5.553, 0.251, 11.791], [0.114, 0.484, 9.363], [9.567, 6.902, 5.471], [9.79, 4.081, 9.915], [8.111, 9.907, 10.937], [7.771, 6.907, 10.946], [9.976, 4.324, 5.439], [4.895, 9.647, 8.159], [7.15, 6.618, 8.072], [6.222, 2.207, 5.278], [4.866, 1.294, 12.762], [0.401, 8.098, 12.627], [7.487, 4.775, 5.006], [0.604, 3.731, 7.563], [3.409, 4.463, 5.998], [5.507, 8.925, 6.841], [6.265, 3.812, 5.564], [5.756, 4.748, 11.126], [1.248, 7.377, 10.209], [0.049, 7.833, 7.861], [9.921, 1.117, 15.71], [2.859, 7.511, 6.459], [8.847, 5.929, 11.654], [9.984, 9.557, 5.86], [5.832, 4.296, 12.686], [9.77, 0.587, 6.352], [8.658, 3.845, 20.93], [1.665, 9.096, 20.936], [6.908, 10.51, 21.415], [3.408, 1.45, 22.944], [0.012, 10.483, 19.349], [4.985, 5.24, 14.345], [2.8, 3.453, 15.97], [5.16, 2.597, 22.518], [8.909, 8.958, 15.512], [-0.016, 8.115, 18.477], [3.413, 9.142, 22.895], [-0.103, 1.179, 17.656], [3.613, 2.941, 17.625], [1.661, 6.374, 21.127], [6.911, 6.701, 22.939], [8.873, 5.782, 16.786], [6.91, 5.26, 21.414], [1.66, 3.847, 20.932], [1.829, 0.724, 12.725], [5.163, 3.843, 20.931], [3.409, 10.509, 21.418], [2.827, 1.473, 15.122], [8.66, 9.094, 20.933], [6.96, 6.146, 17.386], [-0.089, 6.701, 22.941], [5.158, 1.123, 21.129], [6.91, 1.452, 22.94], [3.722, 5.092, 19.191], [1.737, 9.172, 18.829], [4.908, 10.067, 17.011], [8.659, 2.598, 22.515], [3.411, 3.892, 22.889], [10.183, 3.018, 18.219], [1.662, 7.846, 22.519], [1.66, 1.124, 21.128], [-0.091, 1.452, 22.942], [3.412, 6.699, 22.94], [6.641, 10.198, 19.167], [6.544, 4.945, 18.884], [3.497, 10.254, 19.316], [-0.09, 10.511, 21.418], [3.41, 5.26, 21.413], [8.813, 9.054, 18.867], [8.608, 0.199, 17.695], [5.047, 3.57, 18.893], [-0.124, 4.584, 17.085], [6.285, 2.393, 17.805], [4.858, 7.061, 13.595], [3.864, 9.424, 14.246], [5.161, 7.846, 22.515], [1.66, 2.597, 22.517], [-0.091, 9.142, 22.893], [3.228, 6.424, 17.76], [2.509, 8.332, 16.976], [3.243, 7.755, 19.282], [8.66, 1.121, 21.127], [3.028, 10.023, 15.999], [5.158, 9.095, 20.93], [4.976, 8.894, 18.823], [3.591, 5.348, 15.918], [5.161, 6.372, 21.125], [1.35, 5.67, 17.598], [6.908, 9.143, 22.89], [7.43, 7.778, 18.414], [6.91, 3.894, 22.891], [6.418, 5.33, 15.582], [-0.093, 3.894, 22.888], [-0.09, 5.262, 21.414], [8.661, 7.846, 22.518], [8.661, 6.373, 21.127], [0.85, 3.716, 15.597], [6.649, 0.634, 17.238], [8.815, 7.56, 13.765], [3.849, 3.487, 14.223], [9.463, 10.535, 13.494], [3.2, 1.887, 13.332], [7.377, 0.689, 15.281], [4.328, 7.4, 10.17], [5.13, 7.198, 17.518], [0.688, 9.891, 13.328], [3.362, 2.2, 9.935], [0.221, 7.801, 16.272], [-0.042, 2.472, 13.882], [2.934, 8.025, 12.078], [7.201, 2.435, 13.424], [1.672, 0.261, 17.38], [1.271, 9.521, 14.886]]}, "run_times": ["melt and quench of 2 cells with the learned potential PET-MAD, 64 runs (159 atoms): 2,550 to 6,234 s each on 4 vCPUs (AMD EPYC, Intel Xeon).", "r²SCAN relaxation, 128 runs (159 atoms): 99 to 938 s each on 16 vCPUs (AMD EPYC, Intel Xeon).", "HSE06 single point, 4 runs (159 atoms): 542 to 815 s each on 16 vCPUs (AMD EPYC, Intel Xeon)."]}